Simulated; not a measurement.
{"formula": "RbZnBe3F9", "space_group": "P-6c2", "property": "refractive index and optical absorption", "method": {"name": "r²SCAN by independent particles, moved to HSE06's gap, without excitons, local fields, phonons or spin–orbit coupling", "program": "dft", "known_error": "In our tests on 54 crystals with direct gaps over 1.2 eV, it missed the refractive index measured below the gap by 3% on average, while Abbe numbers were about a quarter too high, and absorption near the edge was often only half the measured."}, "notes": ["The onsets rest on HSE06's gap, which is too narrow in such halides, and leave out excitons, which lower a real edge and so take back part of that error. In our tests on five, that gap lay from 1.5 eV under the measured edge of absorption to 0.3 above it.", "The remaining notes are on the crystal's structure and ground state.", "The gap of a halide in r²SCAN is typically 25 to 35% too narrow, by our tests."], "values": {"refractive_index_at_long_wavelengths": 1.36, "electronic_permittivity": 1.84, "refractive_index_at_589_nm": 1.36, "birefringence_at_long_wavelengths": 0.003, "birefringence_at_589_nm": 0.004, "abbe_number": 130, "onset_of_direct_absorption_at_1_per_μm_eV": 9.75, "onset_above_band_gap_eV": 0.94, "onset_of_direct_absorption_at_10_per_μm_eV": 10.47, "direct_absorption_at_589_nm_per_μm": 0, "efficiency_of_an_ideal_solar_cell_0.5_μm_thick_by_direct_absorption_percent": 0.0}, "structure": {"cell": {"a": 6.675, "c": 9.674}, "sites": [["Rb", "2a", 0, 0, 0], ["Zn", "2c", "1/3", "2/3", 0], ["Be", "6k", 0.4561, 0.0559, 0.25], ["F", "6k", 0.4249, 0.2766, 0.25], ["F", "12l", 0.0817, 0.4213, 0.1192]], "relaxed_in": "r²SCAN", "starting_structure": "a calculated one from the Materials Project"}, "ground_state": {"method": "r²SCAN", "program": "dft", "energy_above_hull_meV_per_atom": 0, "magnetic_order": "none"}, "notes_on_the_results": {"notes": ["Every transition is moved up by 1.77 eV, which makes the least direct gap 8.82 eV, as in HSE06. That is also its band gap, to within 0.02 eV.", "The transition across r²SCAN's least direct gap, at Γ, is forbidden or nearly so: its Kane energy 2|p|²/m is under 0.01 eV. The first transition at that point whose mean Kane energy is 1 eV or more lies 1.30 eV higher.", "Direct absorption that is under 1 per μm, but can still matter in a thick piece, begins at the least direct gap of 8.82 eV.", "Some polarisation reaches 1 per μm at 9.62 eV, and at 10.05 eV all of them do, a spread of 0.42 eV. By axis, it is first reached at 10.05 eV across c and 9.62 eV along c.", "Up to 16 eV, the mean ε₂, smoothed, has peaks of 0.79 at 11.8 eV and 1.1 at 14.5 eV."]}, "run_times": {"this_property": ["HSE06 single point with band energies (28 atoms, 18 k-points, bands at 2 k-points): 31 s on 16 vCPUs (AMD EPYC).", "r²SCAN single point with independent-particle optics, 2 runs (28 atoms, 75 k-points): 29 s (1 k-point for the optics, 61 empty bands) and 15 min (93 empty bands) on 4 vCPUs (AMD EPYC).", "Together these used 69 vCPU-minutes."]}}